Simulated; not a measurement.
{"formula": "Nb2PdSe6", "space_group": "C2/m", "property": "surface energy and work function", "of": {"face": "(2 0 -1)", "termination": "Se, with 2 Se at 0.54 Å beneath it as cut"}, "method": {"name": "r²SCAN+rVV10 on a slab", "program": "dft", "known_error": "In our r²SCAN tests, work functions were 0.2 eV too low on average and up to 0.7 (37 faces of 16 crystals), and five elements' mean surface energies within 21% of measurement; compounds' are untested."}, "notes": ["The surface stress is rough: in our test on one face of a metal, it went from 0.8 to 1.9 N/m with the mesh and the thickness.", "Layers, chains or molecules can stay where the learned potential left them, with forces under the limit, so the outer atoms' moves are unsure.", "The cut breaks no bond between nearest neighbours.", "The slab is bare and stoichiometric. A learned potential (PET-OMat) chose its cut and starting positions, from which r²SCAN+rVV10 relaxed it. A reconstruction may have been missed, and no other thickness was tried."], "structure": {"cell": {"a": 12.599, "b": 3.386, "c": 10.472, "beta": 116.52}, "sites": [["Pd", "2a", 0, 0, 0], ["Nb", "4i", 0.3207, 0, 0.7111], ["Se", "4i", 0.0064, 0, 0.2382], ["Se", "4i", 0.2173, 0, 0.1249], ["Se", "4i", 0.3401, 0, 0.4604]], "relaxed_in": "r²SCAN+rVV10", "starting_structure": "a calculated one, made by putting other elements into a structure from the Materials Project or the Crystallography Open Database and relaxing it with the learned potential PET-OMat", "slab": {"atoms": 27, "thickness_A": 18.6, "surface_cell": {"a": 3.39, "b": 9.66, "gamma": 79.9}}}, "values": {"surface_energy_J_per_m2": 0.2, "cleavage_energy_meV_per_A2": 24.5, "work_function_eV": 5.35, "tensile_surface_stress_averaged_over_directions_N_per_m": 0.1, "outer_atoms_move_out_from_slab_middle_A": {"Se": 0.01}}, "ground_state": {"method": "r²SCAN+rVV10", "program": "dft", "energy_above_hull_meV_per_atom": 0, "magnetic_order": "none"}, "run_times": {"this_property": ["The learned potential PET-OMat, first guess at the structure, which DFT may not use (9 atoms): 10 s on 4 vCPUs (Intel Xeon).", "The learned potential PET-OMat, screening and relaxations of candidate slabs, 3 runs (at most 112 atoms): from 37 s (1 face) to 5.0 min (15 faces) on 16 vCPUs (AMD EPYC), summing to 6.7 min.", "r²SCAN+rVV10 relaxation in a fixed cell (27 atoms, 44 k-points, cell with vacuum, 4 steps): 73 s on 16 vCPUs (AMD EPYC).", "r²SCAN+rVV10 single point, 2 runs: 3.2 min (9 atoms, 1,056 k-points) and 3.2 min (27 atoms, 96 k-points, cell with vacuum) on 4 vCPUs (Intel Xeon).", "r²SCAN+rVV10 relaxation in a fixed cell, 2 runs (cell with vacuum): 71 s (36 atoms, 22 k-points, 8 steps) and 72 s (27 atoms, 33 k-points, 6 steps) on 16 vCPUs.", "r²SCAN+rVV10 single point, 4 runs: from 19 s (9 atoms, 1,120 k-points) to 1.9 min (36 atoms, 48 k-points, cell with vacuum) on 16 vCPUs, summing to 4.2 min.", "Together these used 4.3 vCPU-hours.", "These runs were for 3 cuts of its faces together."]}}